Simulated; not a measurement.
{"material": "CuAu(101) on Si₃N₄(0001) (β-silicon nitride structure)", "family": "metal films on covalent crystals", "design": {"metal": "CuAu(101)", "substrate": "Si3N4(0001)"}, "interface": "CuAu(101) on Si₃N₄(0001) (β-silicon nitride structure)", "metal_structure": "L1₀", "model": "A clean film on a clean face, at 0 K. It is strained to a common cell with at least six of its atoms to a layer, and never to a smaller one or a multiple of that, even where the two lattices match, so it usually meets the face at many different sites. The work of adhesion is the work to part them, or twice the metal's surface energy if that is less. The contact angle follows from it by the Young–Dupré equation.", "method": "r²SCAN+rVV10 with PAW at 450 eV, in the DFT code. The learned potential PET-MAD searched for the face's reconstruction and the film's placing, and DFT relaxed the lowest that it found, with the ceramic's lower half held and the film's outer layers rigid. There is no dipole correction. Each material's crystal and surface energy, and an insulator's band edges, were calculated once beforehand, and aren't among this design's timed runs.", "check_against_measurements": {"summary": "This method failed its check. The work of adhesion was compared with published wetting, mostly read at second hand. Nearly all is of liquid drops, whose works were divided by 0.78, the median ratio of the liquids' measured tensions to the calculated surface energies. On 27 pairs, changes were 0.65 J/m² off, where 0.45 was allowed and predicting none gives 0.61, and the values were 0.7 J/m² too high on average, perhaps because the measured faces were oxidised. Changes of metal on one crystal were 0.44 off, against 0.70, and changes of crystal 0.92, against 0.36. The angle was not scored, and the height and the barrier are unchecked. Only six of the listed crystals were compared, and no film of Sb, Bi or a compound.", "properties": {}}, "known_limit": "The work to part is the strained film's, while the metal's surface energy is the unstrained one. The contact angle, the cap on the work of adhesion and any interface energy therefore mix the two, and may be biased where the strain changes the film's area by over 5%, as it does in this cell. The size of that bias wasn't calculated.", "warnings": ["The film is perfectly ordered, and none of its elements is let gather at a face. Its contact angle is only formal."], "work_of_adhesion_J_per_m2": 1.15, "work_to_part_J_per_m2": 1.15, "work_to_part_before_sides_relax_J_per_m2": 1.9, "work_to_part_by_PET_MAD_J_per_m2": 0.7, "given_back_as_sides_relax_J_per_m2": {"film": 0.24, "ceramic": 0.52}, "contact_angle_degrees": 101, "metal_surface_energy_J_per_m2": 1.41, "ceramic_surface_energy_mean_of_both_faces_J_per_m2": 3.14, "first_layer_above_highest_ceramic_atom_angstrom": 1.62, "first_layer_to_nearest_ceramic_atom": {"Au–Si": {"least_angstrom": 2.32, "mean_angstrom": 2.99, "film_atoms": 11, "film_atoms_near_the_least": 3, "near_means_within_angstrom": 0.35}, "Au–N": {"least_angstrom": 2.36, "mean_angstrom": 2.72, "film_atoms": 11, "film_atoms_near_the_least": 6, "near_means_within_angstrom": 0.35}, "Cu–Si": {"least_angstrom": 2.26, "mean_angstrom": 2.92, "film_atoms": 11, "film_atoms_near_the_least": 3, "near_means_within_angstrom": 0.35}, "Cu–N": {"least_angstrom": 2.01, "mean_angstrom": 2.45, "film_atoms": 11, "film_atoms_near_the_least": 8, "near_means_within_angstrom": 0.35}}, "in_the_top_angstrom_of_a_cell_of_the_bare_face": "4 N and 3 Si", "area_angstrom2": 149.9, "film_principal_strains": [0.059, -0.0033], "angle_as_laid_between_film_shortest_in_plane_bond_and_face_shortest_repeat_degrees": 19.1, "k_mesh": [4, 2, 1], "electron_barrier_with_HSE06_edges_eV": 3.74, "ceramic_HSE06_gap_on_its_mesh_eV": 5.77, "barrier_range_over_the_middle_atoms_eV": 0.72, "barrier_definition": "The bulk's HSE06 conduction edge, lined up on the electrostatic potential at the slab's middle atoms, less the slab's r²SCAN+rVV10 Fermi level. The range is the span of those atoms' line-ups. That span is between single sites of a thin, relaxed slab, and isn't the mean's error. In 173 test designs the innermost atoms alone moved the mean by at most about 0.25 eV.", "bulk_HSE06_and_r2SCAN_edges_seconds_on_16_CPUs": 40, "crystals": ["CuAu is indexed in P4/mmm, with a = 2.845 Å, c = 3.533 Å, as DFT relaxed it. It started from the Crystallography Open Database's entry 9004223, which PET-MAD relaxed first."], "structure_relaxed_by_PET_MAD": {"cell_angstrom": [[7.595, 0.0, 0.0], [3.798, 19.733, 0.0], [0.0, 0.0, 27.524]], "elements": ["Si", "Si", "Si", "Si", "Si", "Si", "Si", "Si", "Si", "N", "N", "N", "N", "N", "N", "N", "N", "N", "N", "N", "N", "Si", "Si", "Si", "Si", "Si", "Si", "Si", "Si", "Si", "N", "N", "N", "N", "N", "N", "N", "N", "N", "N", "N", "N", "Si", "Si", "Si", "Si", "Si", "Si", "Si", "Si", "Si", "N", "N", "N", "N", "N", "N", "N", "N", "N", "N", "N", "N", "Si", "Si", "Si", "Si", "Si", "Si", "Si", "Si", "Si", "N", "N", "N", "N", "N", "N", "N", "N", "N", "N", "N", "N", "Si", "Si", "Si", "Si", "Si", "Si", "Si", "Si", "Si", "N", "N", "N", "N", "N", "N", "N", "N", "N", "N", "N", "N", "Si", "Si", "Si", "Si", "Si", "Si", "Si", "Si", "Si", "N", "N", "N", "N", "N", "N", "N", "N", "N", "N", "N", "N", "Cu", "Cu", "Cu", "Cu", "Cu", "Cu", "Cu", "Cu", "Cu", "Cu", "Cu", "Au", "Au", "Au", "Au", "Au", "Au", "Au", "Au", "Au", "Au", "Au", "Cu", "Cu", "Cu", "Cu", "Cu", "Cu", "Cu", "Cu", "Cu", "Cu", "Cu", "Au", "Au", "Au", "Au", "Au", "Au", "Au", "Au", "Au", "Au", "Au", "Cu", "Cu", "Cu", "Cu", "Cu", "Cu", "Cu", "Cu", "Cu", "Cu", "Cu", "Au", "Au", "Au", "Au", "Au", "Au", "Au", "Au", "Au", "Au", "Au", "Cu", "Cu", "Cu", "Cu", "Cu", "Cu", "Cu", "Cu", "Cu", "Cu", "Cu", "Au", "Au", "Au", "Au", "Au", "Au", "Au", "Au", "Au", "Au", "Au"], "positions_angstrom": [[5.374, 4.94, 6.086], [9.172, 11.517, 6.086], [5.374, 18.095, 6.086], [7.376, 2.885, 6.134], [3.579, 9.463, 6.134], [7.376, 16.04, 6.134], [3.218, 6.413, 6.392], [7.016, 12.99, 6.392], [10.813, 19.568, 6.392], [1.299, 0.071, 6.286], [5.097, 6.649, 6.286], [8.894, 13.226, 6.286], [6.45, 1.471, 6.015], [2.652, 8.049, 6.015], [6.45, 14.626, 6.015], [3.501, 4.756, 5.941], [7.298, 11.334, 5.941], [3.501, 17.911, 5.941], [6.804, 4.268, 5.5], [3.006, 10.845, 5.5], [6.804, 17.423, 5.5], [5.332, 1.457, 7.413], [9.129, 8.035, 7.413], [5.332, 14.612, 7.413], [3.554, 3.791, 7.425], [7.352, 10.368, 7.425], [3.554, 16.946, 7.425], [2.172, 1.129, 7.339], [5.97, 7.707, 7.339], [9.767, 14.284, 7.339], [1.731, 6.329, 7.454], [5.529, 12.906, 7.454], [9.326, 19.484, 7.454], [5.205, 4.229, 7.655], [9.003, 10.807, 7.655], [5.205, 17.384, 7.655], [1.021, 2.484, 7.339], [4.819, 9.061, 7.339], [8.616, 15.638, 7.339], [3.681, 2.038, 7.194], [7.478, 8.616, 7.194], [3.681, 15.193, 7.194], [6.004, 5.059, 8.875], [9.802, 11.636, 8.875], [6.004, 18.214, 8.875], [7.807, 2.671, 8.875], [4.01, 9.248, 8.875], [7.807, 15.826, 8.875], [1.379, 5.426, 8.875], [5.176, 12.003, 8.875], [8.974, 18.581, 8.875], [2.391, 0.204, 8.875], [6.189, 6.781, 8.875], [9.986, 13.359, 8.875], [6.223, 1.969, 8.875], [2.426, 8.546, 8.875], [6.223, 15.124, 8.875], [2.779, 4.405, 8.875], [6.576, 10.982, 8.875], [10.374, 17.56, 8.875], [7.595, 4.385, 8.875], [3.798, 10.962, 8.875], [7.595, 17.54, 8.875], [5.39, 1.506, 10.282], [1.604, 8.092, 10.292], [5.417, 14.666, 10.309], [3.636, 3.831, 10.322], [7.441, 10.418, 10.32], [3.63, 16.999, 10.314], [2.351, 1.156, 10.376], [6.167, 7.739, 10.348], [9.976, 14.322, 10.347], [1.504, 6.345, 10.373], [5.347, 12.912, 10.405], [9.106, 19.495, 10.384], [5.2, 4.612, 10.374], [9.008, 11.188, 10.354], [5.196, 17.767, 10.36], [1.041, 2.272, 10.316], [4.848, 8.845, 10.306], [8.649, 15.419, 10.296], [3.79, 2.103, 10.284], [7.599, 8.69, 10.288], [3.814, 15.27, 10.292], [6.052, 5.114, 11.821], [2.294, 11.683, 11.776], [6.009, 18.275, 11.816], [7.824, 2.83, 11.757], [4.055, 9.416, 11.745], [7.858, 16.006, 11.731], [1.671, 5.409, 11.842], [5.515, 11.996, 11.893], [9.23, 18.589, 11.875], [1.999, 0.268, 11.823], [5.832, 6.832, 11.774], [9.671, 13.401, 11.765], [6.203, 2.307, 11.525], [2.402, 8.924, 11.542], [6.229, 15.456, 11.57], [2.796, 4.079, 11.832], [6.628, 10.637, 11.867], [10.333, 17.228, 11.81], [7.709, 4.563, 12.036], [3.953, 11.139, 12.035], [7.679, 17.728, 12.034], [5.988, 1.649, 13.085], [2.277, 8.195, 13.088], [6.071, 14.822, 13.161], [3.691, 3.799, 13.385], [7.631, 10.315, 13.35], [3.667, 16.904, 13.321], [0.607, 0.15, 13.008], [4.41, 6.731, 12.869], [8.292, 13.29, 12.915], [2.558, 6.502, 12.891], [6.382, 13.084, 13.026], [10.047, 19.663, 13.031], [4.955, 5.071, 13.241], [8.806, 11.588, 13.143], [4.876, 18.161, 13.148], [7.856, 1.898, 13.285], [4.126, 8.44, 13.23], [7.999, 15.03, 13.211], [4.498, 2.268, 13.614], [8.451, 8.805, 13.797], [4.558, 15.446, 13.688], [11.914, 11.29, 15.554], [14.149, 13.031, 15.267], [9.144, 14.615, 14.867], [14.775, 18.191, 15.56], [12.136, 16.429, 15.607], [9.612, 19.72, 15.37], [12.103, 21.957, 15.228], [16.636, 25.378, 15.228], [14.054, 23.624, 15.422], [11.315, 27.469, 15.293], [9.616, 9.389, 15.485], [6.768, 10.512, 15.525], [9.39, 12.072, 15.528], [11.584, 13.86, 15.439], [9.671, 17.15, 15.235], [14.538, 15.628, 15.698], [12.281, 19.226, 15.524], [14.631, 20.865, 15.405], [11.558, 24.618, 15.55], [16.975, 22.618, 15.636], [13.94, 26.273, 15.608], [16.182, 28.213, 15.535], [13.622, 9.307, 17.699], [8.419, 11.093, 17.682], [10.834, 12.852, 17.633], [15.836, 16.631, 17.637], [13.195, 14.694, 17.632], [10.664, 18.287, 17.534], [13.221, 20.175, 17.639], [10.309, 23.692, 17.705], [15.475, 21.909, 17.696], [12.688, 25.472, 17.723], [15.088, 27.243, 17.701], [13.437, 12.078, 17.671], [8.252, 13.856, 17.552], [10.651, 15.61, 17.658], [15.774, 19.28, 17.623], [13.202, 17.466, 17.689], [10.572, 20.979, 17.577], [12.877, 22.806, 17.599], [17.671, 26.396, 17.424], [15.325, 24.585, 17.587], [12.392, 28.157, 17.671], [10.959, 10.157, 17.618], [12.103, 11.41, 19.808], [14.52, 13.204, 19.808], [9.342, 14.998, 19.808], [14.175, 18.586, 19.808], [11.758, 16.792, 19.808], [16.591, 20.38, 19.808], [11.413, 22.174, 19.808], [16.246, 25.761, 19.808], [13.83, 23.968, 19.808], [11.068, 27.555, 19.808], [9.687, 9.616, 19.808], [14.693, 10.514, 19.808], [9.514, 12.307, 19.808], [11.931, 14.101, 19.808], [9.169, 17.689, 19.808], [14.347, 15.895, 19.808], [11.586, 19.483, 19.808], [14.002, 21.277, 19.808], [11.24, 24.864, 19.808], [16.419, 23.071, 19.808], [13.657, 26.658, 19.808], [12.276, 8.72, 19.808], [13.19, 9.999, 22.024], [8.012, 11.793, 22.024], [10.428, 13.587, 22.024], [15.261, 17.174, 22.024], [12.845, 15.38, 22.024], [10.083, 18.968, 22.024], [12.5, 20.762, 22.024], [17.333, 24.35, 22.024], [14.916, 22.556, 22.024], [12.154, 26.144, 22.024], [14.571, 27.938, 22.024], [13.017, 12.69, 22.024], [15.434, 14.484, 22.024], [10.256, 16.277, 22.024], [15.089, 19.865, 22.024], [12.672, 18.071, 22.024], [9.91, 21.659, 22.024], [12.327, 23.453, 22.024], [17.16, 27.041, 22.024], [14.744, 25.247, 22.024], [8.184, 9.102, 22.024], [10.601, 10.896, 22.024]]}, "structure_relaxed_by_DFT": {"cell_angstrom": [[7.595, 0.0, 0.0], [3.798, 19.733, 0.0], [0.0, 0.0, 27.524]], "elements": ["Si", "Si", "Si", "Si", "Si", "Si", "Si", "Si", "Si", "N", "N", "N", "N", "N", "N", "N", "N", "N", "N", "N", "N", "Si", "Si", "Si", "Si", "Si", "Si", "Si", "Si", "Si", "N", "N", "N", "N", "N", "N", "N", "N", "N", "N", "N", "N", "Si", "Si", "Si", "Si", "Si", "Si", "Si", "Si", "Si", "N", "N", "N", "N", "N", "N", "N", "N", "N", "N", "N", "N", "Si", "Si", "Si", "Si", "Si", "Si", "Si", "Si", "Si", "N", "N", "N", "N", "N", "N", "N", "N", "N", "N", "N", "N", "Si", "Si", "Si", "Si", "Si", "Si", "Si", "Si", "Si", "N", "N", "N", "N", "N", "N", "N", "N", "N", "N", "N", "N", "Si", "Si", "Si", "Si", "Si", "Si", "Si", "Si", "Si", "N", "N", "N", "N", "N", "N", "N", "N", "N", "N", "N", "N", "Cu", "Cu", "Cu", "Cu", "Cu", "Cu", "Cu", "Cu", "Cu", "Cu", "Cu", "Au", "Au", "Au", "Au", "Au", "Au", "Au", "Au", "Au", "Au", "Au", "Cu", "Cu", "Cu", "Cu", "Cu", "Cu", "Cu", "Cu", "Cu", "Cu", "Cu", "Au", "Au", "Au", "Au", "Au", "Au", "Au", "Au", "Au", "Au", "Au", "Cu", "Cu", "Cu", "Cu", "Cu", "Cu", "Cu", "Cu", "Cu", "Cu", "Cu", "Au", "Au", "Au", "Au", "Au", "Au", "Au", "Au", "Au", "Au", "Au", "Cu", "Cu", "Cu", "Cu", "Cu", "Cu", "Cu", "Cu", "Cu", "Cu", "Cu", "Au", "Au", "Au", "Au", "Au", "Au", "Au", "Au", "Au", "Au", "Au"], "positions_angstrom": [[5.374, 4.94, 6.086], [9.172, 11.517, 6.086], [5.374, 18.095, 6.086], [7.376, 2.885, 6.134], [3.579, 9.463, 6.134], [7.376, 16.04, 6.134], [3.218, 6.413, 6.392], [7.016, 12.99, 6.392], [10.813, 19.568, 6.392], [1.299, 0.071, 6.286], [5.097, 6.649, 6.286], [8.894, 13.226, 6.286], [6.45, 1.471, 6.015], [2.652, 8.049, 6.015], [6.45, 14.626, 6.015], [3.501, 4.756, 5.941], [7.298, 11.334, 5.941], [3.501, 17.911, 5.941], [6.804, 4.268, 5.5], [3.006, 10.845, 5.5], [6.804, 17.423, 5.5], [5.332, 1.457, 7.413], [9.129, 8.035, 7.413], [5.332, 14.612, 7.413], [3.554, 3.791, 7.425], [7.352, 10.368, 7.425], [3.554, 16.946, 7.425], [2.172, 1.129, 7.339], [5.97, 7.707, 7.339], [9.767, 14.284, 7.339], [1.731, 6.329, 7.454], [5.529, 12.906, 7.454], [9.326, 19.484, 7.454], [5.205, 4.229, 7.655], [9.003, 10.807, 7.655], [5.205, 17.384, 7.655], [1.021, 2.484, 7.339], [4.819, 9.061, 7.339], [8.616, 15.638, 7.339], [3.681, 2.038, 7.194], [7.478, 8.616, 7.194], [3.681, 15.193, 7.194], [6.004, 5.059, 8.875], [9.802, 11.636, 8.875], [6.004, 18.214, 8.875], [7.807, 2.671, 8.875], [4.01, 9.248, 8.875], [7.807, 15.826, 8.875], [1.379, 5.426, 8.875], [5.176, 12.003, 8.875], [8.974, 18.581, 8.875], [2.391, 0.204, 8.875], [6.189, 6.781, 8.875], [9.986, 13.359, 8.875], [6.223, 1.969, 8.875], [2.426, 8.546, 8.875], [6.223, 15.124, 8.875], [2.779, 4.405, 8.875], [6.576, 10.982, 8.875], [10.374, 17.56, 8.875], [7.595, 4.385, 8.875], [3.798, 10.962, 8.875], [7.595, 17.54, 8.875], [5.388, 1.51, 10.283], [1.608, 8.098, 10.293], [5.416, 14.673, 10.311], [3.631, 3.832, 10.318], [7.438, 10.42, 10.316], [3.623, 17.002, 10.313], [2.351, 1.152, 10.382], [6.174, 7.741, 10.346], [9.976, 14.321, 10.348], [1.486, 6.351, 10.368], [5.329, 12.918, 10.398], [9.094, 19.498, 10.386], [5.193, 4.606, 10.367], [9.001, 11.183, 10.345], [5.185, 17.766, 10.354], [1.038, 2.261, 10.314], [4.852, 8.84, 10.301], [8.647, 15.412, 10.294], [3.787, 2.101, 10.282], [7.602, 8.692, 10.283], [3.811, 15.272, 10.292], [6.047, 5.1, 11.815], [2.292, 11.663, 11.773], [5.997, 18.256, 11.818], [7.829, 2.833, 11.752], [4.068, 9.42, 11.741], [7.867, 16.008, 11.732], [1.668, 5.409, 11.835], [5.509, 11.995, 11.888], [9.219, 18.587, 11.883], [2.013, 0.251, 11.824], [5.852, 6.822, 11.76], [9.682, 13.382, 11.751], [6.2, 2.319, 11.52], [2.413, 8.935, 11.532], [6.23, 15.469, 11.563], [2.782, 4.079, 11.815], [6.614, 10.636, 11.85], [10.317, 17.229, 11.8], [7.709, 4.563, 12.026], [3.956, 11.138, 12.036], [7.674, 17.726, 12.038], [5.996, 1.651, 13.076], [2.296, 8.19, 13.072], [6.085, 14.812, 13.146], [3.665, 3.789, 13.392], [7.61, 10.297, 13.349], [3.637, 16.871, 13.327], [0.62, 0.14, 13.02], [4.414, 6.722, 12.832], [8.285, 13.268, 12.881], [2.571, 6.504, 12.859], [6.387, 13.082, 12.994], [10.036, 19.663, 13.035], [4.936, 5.064, 13.206], [8.791, 11.568, 13.12], [4.847, 18.137, 13.126], [7.862, 1.888, 13.258], [4.143, 8.427, 13.205], [8.012, 15.003, 13.18], [4.517, 2.27, 13.628], [8.465, 8.794, 13.77], [4.572, 15.421, 13.688], [11.894, 11.222, 15.46], [14.188, 13.055, 15.291], [9.141, 14.568, 14.853], [14.818, 18.191, 15.494], [12.197, 16.402, 15.559], [9.646, 19.663, 15.262], [12.126, 21.952, 15.18], [16.646, 25.414, 15.189], [14.021, 23.659, 15.39], [11.325, 27.398, 15.206], [9.643, 9.395, 15.436], [6.762, 10.496, 15.503], [9.412, 12.057, 15.481], [11.611, 13.806, 15.351], [9.685, 17.083, 15.231], [14.602, 15.65, 15.69], [12.329, 19.235, 15.494], [14.691, 20.83, 15.33], [11.56, 24.621, 15.508], [17.02, 22.655, 15.601], [13.931, 26.311, 15.597], [16.202, 28.173, 15.491], [13.685, 9.256, 17.649], [8.444, 11.015, 17.608], [10.891, 12.812, 17.568], [15.907, 16.623, 17.601], [13.215, 14.622, 17.537], [10.717, 18.222, 17.485], [13.331, 20.129, 17.592], [10.38, 23.618, 17.682], [15.522, 21.87, 17.617], [12.764, 25.381, 17.686], [15.179, 27.184, 17.661], [13.454, 12.036, 17.615], [8.285, 13.811, 17.491], [10.696, 15.558, 17.576], [15.859, 19.276, 17.533], [13.246, 17.44, 17.615], [10.653, 20.917, 17.444], [12.921, 22.756, 17.537], [17.728, 26.359, 17.382], [15.382, 24.535, 17.487], [12.432, 28.091, 17.569], [10.989, 10.12, 17.554], [12.093, 11.454, 19.716], [14.51, 13.247, 19.716], [9.331, 15.041, 19.716], [14.164, 18.629, 19.716], [11.748, 16.835, 19.716], [16.581, 20.423, 19.716], [11.402, 22.217, 19.716], [16.236, 25.804, 19.716], [13.819, 24.011, 19.716], [11.057, 27.598, 19.716], [9.676, 9.66, 19.716], [14.682, 10.557, 19.716], [9.504, 12.35, 19.716], [11.92, 14.144, 19.716], [9.159, 17.732, 19.716], [14.337, 15.938, 19.716], [11.575, 19.526, 19.716], [13.992, 21.32, 19.716], [11.23, 24.908, 19.716], [16.408, 23.114, 19.716], [13.647, 26.701, 19.716], [12.266, 8.763, 19.716], [13.18, 10.042, 21.932], [8.001, 11.836, 21.932], [10.418, 13.63, 21.932], [15.251, 17.217, 21.932], [12.834, 15.424, 21.932], [10.072, 19.011, 21.932], [12.489, 20.805, 21.932], [17.322, 24.393, 21.932], [14.906, 22.599, 21.932], [12.144, 26.187, 21.932], [14.56, 27.981, 21.932], [13.007, 12.733, 21.932], [15.424, 14.527, 21.932], [10.245, 16.32, 21.932], [15.078, 19.908, 21.932], [12.662, 18.114, 21.932], [9.9, 21.702, 21.932], [12.317, 23.496, 21.932], [17.15, 27.084, 21.932], [14.733, 25.29, 21.932], [8.174, 9.145, 21.932], [10.59, 10.939, 21.932]]}, "run_times": ["search of a film's placings with PET-MAD (214 atoms): 215 s on 16 vCPUs (AMD EPYC).", "r²SCAN+rVV10 relaxation of a slab, 5 runs (88 to 214 atoms): 251 to 2,564 s each on 16 vCPUs (AMD EPYC, Intel Xeon).", "r²SCAN+rVV10 levels of a slab (214 atoms): 1,092 s on 16 vCPUs (Intel Xeon)."]}